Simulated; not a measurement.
{"formula": "Sn3N4", "space_group": "Fd-3m", "property": "the elastic constants, and the bulk, shear and Young's moduli", "method": {"name": "small strains, starting from the crystal as relaxed in r²SCAN+D3", "program": "our DFT code", "run_in": "r²SCAN+D3", "as_run": ["Our DFT code strained the relaxed crystal, in r²SCAN+D3."], "in_general": "The cell is strained slightly along each independent direction, its atoms are relaxed, and the elastic constants are read from the stresses, in the ground state's own method and magnetic order. The moduli are Hill's means for a dense polycrystal at 0 K. They say how a perfect crystal gives at first, and nothing of when it yields or breaks. Our DFT code, VASP or ABINIT gives the forces and stresses, and our own scripts fit the constants to them. Outside our DFT code they also relax the atoms, and they correct VASP's stress for its cutoff."}, "notes": ["Our DFT code strained the relaxed crystal, in r²SCAN+D3."], "values": {"bulk_modulus_in_GPa": 193, "shear_modulus_in_GPa": 108, "Young's_modulus_in_GPa": 274}, "structure": {"origin_choice": 2, "cell": {"a": 9.009}, "sites": [["Sn", "8a", 0.125, 0.125, 0.125], ["Sn", "16d", 0.5, 0.5, 0.5], ["N", "32e", 0.2589, 0.2589, 0.2589]], "relaxed_in": "r²SCAN+D3", "starting_structure": "a calculated one from the Materials Project"}, "notes_on_the_results": {"notes": ["Elastic constants in GPa (atoms relaxed under strains of about 1%): C₁₁ = 288, C₁₂ = 145, C₄₄ = 143.", "A polycrystal, by Hill's mean: bulk modulus 193 GPa, shear modulus 108 GPa, Young's modulus 274 GPa, Poisson's ratio 0.26."]}, "run_times": {"this_calculation": ["Our DFT code, r²SCAN+D3 relaxation in a fixed cell for the elastic constants, 2 runs (14 atoms, 5×5×5 k-mesh, 3 steps): 6 to 10 s each on 16 vCPUs (AMD EPYC)."]}}